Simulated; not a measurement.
{"film": "amorphous In–Ga–Zn oxide (In:Ga:Zn = 3:1:1)", "defect": "one H in an oxygen vacancy", "method": "Plane-wave PAW DFT in VASP 6.6.1, with the potentials In_d, Ga_d_GW, Zn, O and H, at 450 eV, in a periodic amorphous cell of about 72 metal atoms, made self-consistent at the one k-point (¼, ¼, ¼). Each run begins with a rough one in PBEsol, which in a charged cell gives a BRMIX warning, as it starts from neutral atoms. Every run is a single point at a structure that r²SCAN relaxed in our DFT code, in a cell that a learned potential had quenched. A defect's structure is a minimum from a search about one site. It needn't be the lowest there, nor its charge the stable one. The cell has one defect for about 100 O, and a uniform background cancels any charge. Its O are matched to the perfect film's by the least movement, which also names any vacant site, and a distance from the defect is from the nearest of that site and its H. r²SCAN and LAK are meta-GGAs, and HSE06 is a screened hybrid. A shift is a core electron's binding energy, as XPS sees it, less its element's mean in the perfect cell. An initial-state shift has no hole, and is that of the depth of r²SCAN's 1s level, for the metals too. A shift with the hole comes from the cost in total energy of taking an electron from one atom's O 1s, In 3d, Ga 2p or Zn 2p shell and out of the cell, while the valence electrons relax, without spin, and the atoms and the other core electrons are held. That cost less the 1s level's depth is set against its mean over eight O, or two atoms of that metal, drawn at random from the perfect cell, and the difference is added to the initial-state shift. A defect's cell is aligned with the perfect one on the levels of the half of the atoms that lie furthest from the defect. The atoms described are any hydroxyl's O, the nearest metal to any H on metal and, where electrons are trapped, the nearby metal or pair of metals whose spheres gain most s electrons in r²SCAN. Beside an H, those must also match the metals that hold the electrons in our DFT code. If that leaves no O or no metal, the most changed one is added, which is that within 4 Å whose 1s level the defect moves most, up or down. In, Ga and Zn count as bonded to O within 2.65, 2.35 and 2.5 Å, and to H within 2.45, 2.2 and 2.25, and H to O within 1.3.", "film's_making": "The film is modelled by 8 cubic, periodic and stoichiometric cells of 168 atoms, with no surface and no hydrogen of their own. A learned potential cooled each from a melt, at 10 K/ps from 1,900 to 700 K, at no pressure. r²SCAN relaxed the cells to zero pressure, though a cube keeps a shear stress of about 1 GPa, and aged them: it put a vacancy (neutral, and +2) or a proton at each O, or a hydride beside each metal atom, relaxed, undid that and relaxed again, and kept any form that was over 0.04 eV lower with no O–O or metal–metal bond. A wider search can still find lower ones. A sputtered or ALD film isn't made so, and its structure may differ.", "known_errors": "An initial-state shift can have the wrong sign beside a defect: in our first 450 or so defects, r²SCAN's hole added 0.4 to 1.0 eV at a hydroxyl, and took 0.3 to 1.0 eV from a metal with trapped electrons, 0.2 ± 0.1 from a hydride's metal and 0.1 ± 0.2 from an O beside a vacancy. Beside a charged defect that was alone, with no free carriers, the shifts would be roughly 0.2 eV higher for each positive charge and lower for each negative one, which can be 100% of them, and that isn't added. The few drawn atoms leave the zero of the shifts with a hole unsure by about 0.04 eV, or 8% of a shift of 0.5 eV. In five defects' cells, a cutoff of 600 eV or four k-points moved r²SCAN's shifts by at most 0.01 eV, or 2% of their mean size. Between gases, such shifts were within about 5% of those of PySCF with all electrons, though each metal had only two or three gases. No larger cell was tried, and no second code has repeated a film.", "lab_check": "Against hydroxyls' measured O 1s shifts in eight crystalline hydroxides and oxyhydroxides, r²SCAN's were 14% (0.16 eV) off on average, mostly too small, which passes our bar of 25%. LAK's and HSE06's were 12% off. In amorphous InGaZnO₄, ZnGa₂O₄ and ZnAl₂O₄, seven separations of O 1s from a metal's line, less the same in that metal's own oxide, were 92% (0.23 eV) off in r²SCAN, which misses that bar, though the sources themselves scatter by 0.1 to 0.3 eV. The shifts of metal–metal bonds in GaSe and InSe had the right sign and were 33% too small, but are too few for a test. No shift at a vacancy or a hydride was checked.", "series": "XPS shifts: single H atoms in oxygen vacancies in amorphous In–Ga–Zn oxide (In:Ga:Zn = 3:1:1)", "cell": {"name": "cell 7, site 115", "atoms_with_no_defect": "In42 Ga14 Zn14 O98", "side_Å": 12.91, "film's_density_g/cm³": 6.27}, "charge": "−1", "hydrogen_is": "H on metal", "metals_about_the_vacant_site_in_the_perfect_film": "In2GaZn", "atoms_within_4_Å_of_the_defect_or_described_below,_by_their_numbers_in_this_cell,_xyz_in_Å": "the vacant site: 1.96 -0.66 2.09; H 167: 0.00 0.00 0.00; Ga 47: 1.30 -1.93 1.91; Zn 64: 0.55 1.04 1.14; In 8: 2.89 0.48 3.43; In 21: 0.73 1.03 -1.83; In 39: 3.42 -0.73 0.40; In 40: -0.13 -2.10 -0.79; O 131: -1.34 1.37 -1.44; O 77: 2.27 0.96 -0.24; O 152: 1.96 -2.14 0.02; O 151: -0.45 -2.29 1.25; O 129: 2.01 1.99 2.25; O 157: 0.49 -1.03 -2.42; O 76: -0.63 0.29 2.58; O 139: 4.49 0.29 1.92; O 116: 1.46 -0.15 4.80; O 96: -2.89 0.30 1.03; O 82: -2.08 -1.75 -1.48; O 91: 1.49 -3.70 2.60; Ga 50: -0.29 -0.19 4.31; O 95: 4.09 -0.93 4.50; O 108: -0.63 2.77 1.54; O 154: 4.32 -2.85 1.59; In 19: -3.06 0.24 -1.23; In 9: -2.10 -1.42 2.16; Ga 46: -2.07 1.64 2.10; In 1: 5.40 -1.47 3.01; O 97: 0.52 3.27 -1.65; O 159: -0.90 -1.96 4.10; Ga 45: -1.31 3.17 -1.61; In 25: 3.26 2.64 0.53; O 126: 2.39 0.65 -3.08", "about_this_form": ["This form is a minimum in r²SCAN, but not in HSE06. Relaxing it in HSE06 in our DFT code led to another structure, with a move of 0.6 Å. All values here, HSE06's included, are at r²SCAN's structure.", "A wider search in r²SCAN has since found a lower form at this site and charge.", "In r²SCAN this form's highest filled level lies over the conduction edge or within 0.3 eV of it, so in a larger cell the band may take its electrons.", "Its H is bonded as at charge +1, and metals nearby trap the two further electrons. Except in Ga-rich films with no In, such forms nearly always lie over their site's form at +1 in HSE06, even with the Fermi level at the conduction edge."], "atoms": [{"line": "O 1s of atom 77", "is": "the most changed O within 4 Å", "neighbours_(and_how_many_O_each_metal_has)": "In at 2.09 Å (5 O), In at 2.14 Å (5 O), Zn at 2.21 Å (4 O), In at 2.21 Å (5 O)", "from_the_defect_Å": 2.48, "in_the_perfect_film": "Zn at 1.96 Å (5 O), In at 2.18 Å (5 O), In at 2.19 Å (5 O), In at 2.24 Å (6 O)", "moved_from_there_Å": 0.36, "initial-state_shift_in_r²SCAN_eV": -0.01, "of_which_the_change_from_the_perfect_film_eV": -0.42, "shift_with_the_hole_eV": {"r²SCAN": -0.28, "LAK": -0.31, "HSE06": -0.3}}, {"line": "Zn 2p of atom 64", "is": "the nearest metal to an H on metal", "neighbours": "O at 2.01, 2.06, 2.13 and 2.21 Å; H at 1.64 Å; nearest metal Ga at 2.86 Å", "from_the_defect_Å": 1.64, "in_the_perfect_film": "O at 1.92, 1.96, 2.06, 2.23 and 2.23 Å; nearest metal Ga at 2.92 Å", "moved_from_there_Å": 0.26, "initial-state_shift_in_r²SCAN_eV": 0.46, "of_which_the_change_from_the_perfect_film_eV": 0.18, "shift_with_the_hole_eV": {"r²SCAN": 0.04, "LAK": 0.0, "HSE06": -0.02}}, {"line": "Ga 2p of atom 47", "is": "a metal with a share of the trapped electrons", "neighbours": "O at 1.91, 1.91 and 2.01 Å; nearest metal In at 2.86 Å", "from_the_defect_Å": 1.44, "in_the_perfect_film": "O at 1.80, 1.82, 1.82 and 1.92 Å; nearest metal In at 2.95 Å", "moved_from_there_Å": 0.4, "s_electrons_gained_in_r²SCAN": 0.14, "initial-state_shift_in_r²SCAN_eV": 0.18, "of_which_the_change_from_the_perfect_film_eV": 0.0, "shift_with_the_hole_eV": {"r²SCAN": -0.54, "LAK": -0.54, "HSE06": -0.58}}], "other_atoms_within_4_Å": {"columns": "the atom (and its neighbours), its distance from the defect in Å, its initial-state shift in r²SCAN, and the change in that from the perfect film, in eV", "rows": ["In 8 (5 O, was 6 O) 1.99 -0.02 0.41", "In 21 (5 O and 1 H, was 5 O) 2.22 -0.02 0.04", "In 39 (5 O, was 6 O) 2.24 0.39 0.05", "In 40 (5 O and 1 H, was 5 O) 2.25 -0.37 -0.26", "O 131 (In2Ga) 2.40 -0.52 -0.41", "O 152 (In2GaZn) 2.55 0.30 0.01", "O 151 (In2Ga) 2.64 -0.29 -0.38", "O 129 (In3Zn) 2.65 0.58 0.05", "O 157 (In2Ga) 2.67 -0.44 -0.11", "O 76 (InGa2Zn) 2.67 0.00 -0.21", "O 139 (In4) 2.71 0.46 0.28", "O 116 (In2Ga) 2.80 0.00 0.07", "O 96 (In2Ga) 3.08 -0.07 0.00", "O 82 (In3Zn) 3.09 -0.05 -0.13", "O 91 (In3Ga, was In2Ga) 3.12 0.27 -0.26", "Ga 50 (4 O) 3.20 0.05 -0.14", "O 95 (In4) 3.23 -0.34 -0.01", "O 108 (In2GaZn) 3.23 -0.01 0.07", "O 154 (In4) 3.26 0.42 0.02", "In 19 (6 O) 3.30 -0.43 -0.07", "In 9 (6 O) 3.33 0.40 -0.05", "Ga 46 (5 O) 3.38 0.03 0.04", "In 1 (6 O) 3.66 -0.22 0.01", "O 97 (InGaZn) 3.70 -0.20 -0.02", "O 159 (In3Ga) 3.73 0.37 -0.14", "Ga 45 (4 O) 3.79 -0.28 -0.14", "In 25 (5 O) 3.88 0.16 -0.16", "O 126 (In3Ga) 3.95 -0.33 -0.14"]}, "initial-state_shifts_in_r²SCAN_of_the_cell's_97_O": {"mean_change_from_the_perfect_film_of_the_18_within_4_Å_eV": -0.1, "greatest_eV": {"here": 0.65, "at_the_same_sites_in_the_perfect_film": 0.7}, "number_over_+0.8_eV": {"here": 0, "at_the_same_sites_in_the_perfect_film": 0}}, "rough_addition_to_the_shifts_beside_the_defect_if_it_were_alone,_with_no_background_or_free_carriers,_as_a_point_charge_in_the_film's_calculated_static_permittivity_eV": -0.19, "mean_seconds_for_one_hole_on_16_vCPUs,_with_the_last_two_starting_from_r²SCAN's_orbitals": {"the start in PBEsol": 229, "r²SCAN": 386, "LAK": 464, "HSE06": 2454}, "run_times": ["r²SCAN ground state, with core levels and field gradients, in VASP, 2 runs (168 atoms): 595 to 625 s each on 16 vCPUs (Intel Xeon).", "single points with a core hole in r²SCAN, then LAK, then HSE06, in VASP, 3 runs (168 atoms): 2,735 to 4,338 s each on 16 vCPUs (AMD EPYC, Intel Xeon).", "LAK ground state, with core levels and field gradients, in VASP (168 atoms): 742 s on 16 vCPUs (AMD EPYC).", "HSE06 ground state, with core levels and field gradients, in VASP (168 atoms): 3,296 s on 16 vCPUs (Intel Xeon)."]}